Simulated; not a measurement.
{"film": "amorphous In–Ga–Zn oxide (In:Ga:Zn = 10:1:1)", "defect": "one H in an oxygen vacancy", "method": "Plane-wave PAW DFT in VASP 6.6.1, with the potentials In_d, Ga_d_GW, Zn, O and H, at 450 eV, in a periodic amorphous cell of about 72 metal atoms, made self-consistent at the one k-point (¼, ¼, ¼). Each run begins with a rough one in PBEsol, which in a charged cell gives a BRMIX warning, as it starts from neutral atoms. Every run is a single point at a structure that r²SCAN relaxed in our DFT code, in a cell that a learned potential had quenched. A defect's structure is a minimum from a search about one site. It needn't be the lowest there, nor its charge the stable one. The cell has one defect for about 100 O, and a uniform background cancels any charge. Its O are matched to the perfect film's by the least movement, which also names any vacant site, and a distance from the defect is from the nearest of that site and its H. r²SCAN and LAK are meta-GGAs, and HSE06 is a screened hybrid. A shift is a core electron's binding energy, as XPS sees it, less its element's mean in the perfect cell. An initial-state shift has no hole, and is that of the depth of r²SCAN's 1s level, for the metals too. A shift with the hole comes from the cost in total energy of taking an electron from one atom's O 1s, In 3d, Ga 2p or Zn 2p shell and out of the cell, while the valence electrons relax, without spin, and the atoms and the other core electrons are held. That cost less the 1s level's depth is set against its mean over eight O, or two atoms of that metal, drawn at random from the perfect cell, and the difference is added to the initial-state shift. A defect's cell is aligned with the perfect one on the levels of the half of the atoms that lie furthest from the defect. The atoms described are any hydroxyl's O, the nearest metal to any H on metal and, where electrons are trapped, the nearby metal or pair of metals whose spheres gain most s electrons in r²SCAN. Beside an H, those must also match the metals that hold the electrons in our DFT code. If that leaves no O or no metal, the most changed one is added, which is that within 4 Å whose 1s level the defect moves most, up or down. In, Ga and Zn count as bonded to O within 2.65, 2.35 and 2.5 Å, and to H within 2.45, 2.2 and 2.25, and H to O within 1.3.", "film's_making": "The film is modelled by 7 cubic, periodic and stoichiometric cells of 177 atoms, with no surface and no hydrogen of their own. A learned potential cooled each from a melt, at 30 K/ps from 1,900 to 700 K, at no pressure. Most compositions were cooled more slowly, but those like this one then tend to crystallise. 1 more of this film's cells was dropped for beginning to crystallise. r²SCAN relaxed the cells to zero pressure, though a cube keeps a shear stress of about 1 GPa, and aged them: it put a vacancy (neutral, and +2) or a proton at each O, or a hydride beside each metal atom, relaxed, undid that and relaxed again, and kept any form that was over 0.04 eV lower with no O–O or metal–metal bond. A wider search can still find lower ones. A sputtered or ALD film isn't made so, and its structure may differ.", "known_errors": "An initial-state shift can have the wrong sign beside a defect: in our first 450 or so defects, r²SCAN's hole added 0.4 to 1.0 eV at a hydroxyl, and took 0.3 to 1.0 eV from a metal with trapped electrons, 0.2 ± 0.1 from a hydride's metal and 0.1 ± 0.2 from an O beside a vacancy. Beside a charged defect that was alone, with no free carriers, the shifts would be roughly 0.2 eV higher for each positive charge and lower for each negative one, which can be 100% of them, and that isn't added. The few drawn atoms leave the zero of the shifts with a hole unsure by about 0.04 eV, or 8% of a shift of 0.5 eV. In five defects' cells, a cutoff of 600 eV or four k-points moved r²SCAN's shifts by at most 0.01 eV, or 2% of their mean size. Between gases, such shifts were within about 5% of those of PySCF with all electrons, though each metal had only two or three gases. No larger cell was tried, and no second code has repeated a film.", "lab_check": "Against hydroxyls' measured O 1s shifts in eight crystalline hydroxides and oxyhydroxides, r²SCAN's were 14% (0.16 eV) off on average, mostly too small, which passes our bar of 25%. LAK's and HSE06's were 12% off. In amorphous InGaZnO₄, ZnGa₂O₄ and ZnAl₂O₄, seven separations of O 1s from a metal's line, less the same in that metal's own oxide, were 92% (0.23 eV) off in r²SCAN, which misses that bar, though the sources themselves scatter by 0.1 to 0.3 eV. The shifts of metal–metal bonds in GaSe and InSe had the right sign and were 33% too small, but are too few for a test. No shift at a vacancy or a hydride was checked.", "series": "XPS shifts: single H atoms in oxygen vacancies in amorphous In–Ga–Zn oxide (In:Ga:Zn = 10:1:1)", "cell": {"name": "cell 2, site 94", "atoms_with_no_defect": "In60 Ga6 Zn6 O105", "side_Å": 13.31, "film's_density_g/cm³": 6.57}, "charge": "+1", "hydrogen_is": "H on metal", "metals_about_the_vacant_site_in_the_perfect_film": "In3", "atoms_within_4_Å_of_the_defect_or_described_below,_by_their_numbers_in_this_cell,_xyz_in_Å": "the vacant site: -0.06 -0.15 0.27; H 176: 0.00 0.00 0.00; In 30: 0.47 1.76 -0.52; In 13: 0.05 -1.82 -1.09; In 16: 0.36 -1.25 2.29; O 175: -0.58 -0.52 -2.67; O 137: 0.03 -2.88 0.81; O 158: 2.29 -0.83 1.73; O 72: 2.59 1.42 -0.51; O 172: 0.11 2.79 1.26; O 167: 2.18 -1.85 -1.23; O 86: -1.52 2.49 -1.33; O 160: -2.19 -2.27 -1.02; O 145: -1.71 -1.81 2.67; In 54: 3.40 -0.51 -0.05; O 108: 0.25 0.30 3.74; O 149: -3.41 0.58 -1.00; In 40: -2.19 0.83 -2.77; In 31: 0.64 2.22 3.17; O 113: 0.92 2.86 -2.35; In 2: -2.10 -3.33 0.93; Ga 60: -3.16 2.29 -0.41", "atoms": [{"line": "O 1s of atom 137", "is": "the most changed O within 4 Å", "neighbours_(and_how_many_O_each_metal_has)": "In at 2.17 Å (5 O), In at 2.18 Å (7 O), In at 2.23 Å (5 O), In at 2.32 Å (6 O)", "from_the_defect_Å": 2.79, "in_the_perfect_film": "In at 2.14 Å (6 O), In at 2.21 Å (6 O), In at 2.23 Å (6 O), In at 2.32 Å (6 O)", "moved_from_there_Å": 0.14, "initial-state_shift_in_r²SCAN_eV": 0.32, "of_which_the_change_from_the_perfect_film_eV": 0.4, "shift_with_the_hole_eV": {"r²SCAN": 0.14, "LAK": 0.13, "HSE06": 0.16}}, {"line": "In 3d of atom 30", "is": "the nearest metal to an H on metal", "neighbours": "O at 2.10, 2.14, 2.18 and 2.27 Å; H at 1.90 Å; nearest metal In at 3.27 Å", "from_the_defect_Å": 1.9, "in_the_perfect_film": "O at 2.07, 2.11, 2.16, 2.23 and 2.28 Å; nearest metal In at 3.31 Å", "moved_from_there_Å": 0.08, "initial-state_shift_in_r²SCAN_eV": 0.69, "of_which_the_change_from_the_perfect_film_eV": 0.48, "shift_with_the_hole_eV": {"r²SCAN": 0.45, "LAK": 0.46, "HSE06": 0.47}}], "other_atoms_within_4_Å": {"columns": "the atom (and its neighbours), its distance from the defect in Å, its initial-state shift in r²SCAN, and the change in that from the perfect film, in eV", "rows": ["In 13 (5 O and 1 H, was 6 O) 2.12 0.18 0.60", "In 16 (5 O, was 6 O) 2.35 -0.19 0.54", "O 175 (In3) 2.78 -0.12 0.18", "O 158 (In3) 2.86 -0.46 0.39", "O 72 (In4) 3.00 0.06 0.10", "O 172 (In3) 3.07 0.13 0.11", "O 167 (In4) 3.11 0.32 0.18", "O 86 (In3Ga) 3.21 0.52 0.09", "O 160 (In4) 3.27 0.30 0.15", "O 145 (In4) 3.35 -0.07 0.22", "In 54 (6 O) 3.44 -0.49 0.07", "O 108 (In3) 3.52 -0.10 0.16", "O 149 (In2Ga) 3.60 0.25 0.08", "In 40 (5 O) 3.63 -0.07 0.07", "In 31 (5 O) 3.81 -0.08 0.04", "O 113 (In4) 3.82 0.47 0.05", "In 2 (7 O, was 6 O) 3.84 -0.06 0.12", "Ga 60 (4 O) 3.92 0.20 0.05"]}, "initial-state_shifts_in_r²SCAN_of_the_cell's_104_O": {"mean_change_from_the_perfect_film_of_the_12_within_4_Å_eV": 0.18, "greatest_eV": {"here": 1.05, "at_the_same_sites_in_the_perfect_film": 1.03}, "number_over_+0.8_eV": {"here": 2, "at_the_same_sites_in_the_perfect_film": 2}}, "rough_addition_to_the_shifts_beside_the_defect_if_it_were_alone,_with_no_background_or_free_carriers,_as_a_point_charge_in_the_film's_calculated_static_permittivity_eV": 0.17, "mean_seconds_for_one_hole_on_16_vCPUs,_with_the_last_two_starting_from_r²SCAN's_orbitals": {"the start in PBEsol": 228, "r²SCAN": 399, "LAK": 393, "HSE06": 2649}, "run_times": ["r²SCAN ground state, with core levels and field gradients, in VASP, 2 runs (177 atoms): 630 to 789 s each on 16 vCPUs (AMD EPYC, Intel Xeon).", "single points with a core hole in r²SCAN, then LAK, then HSE06, in VASP, 2 runs (177 atoms): 3,142 to 4,200 s each on 16 vCPUs (AMD EPYC).", "LAK ground state, with core levels and field gradients, in VASP (177 atoms): 988 s on 16 vCPUs (Intel Xeon).", "HSE06 ground state, with core levels and field gradients, in VASP (177 atoms): 3,768 s on 16 vCPUs (AMD EPYC)."]}